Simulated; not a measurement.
{"material": "Al0.67Sc0.33N with Y on 12.5% of the cation sites, stress-free", "series": ["Wurtzites with 6 Y on cation sites, in a cell of 48 formula units, stress-free: the host changes", "Al0.67Sc0.33N with 6 X on cation sites, in a cell of 48 formula units, stress-free: the element X changes", "Al0.67Sc0.33N with n Y on cation sites, in a cell of 48 formula units, stress-free: the number n changes"], "method": "Plane-wave PAW DFT in our DFT code, with static nuclei, in a neutral periodic cell of 48 formula units, Al26Sc16Y6N48. Structures were searched with the learned potential PET-MAD, which also proposed the steps, and relaxed on r²SCAN+rVV10's forces at the k-point (¼, ¼, ¼). Values in r²SCAN, PBEsol and LDA are each relaxed again in that functional, on its own lattice, and HSE06's are single points on the r²SCAN+rVV10 structures. Energies, gaps and charges are taken on four k-points that include Γ, after a search for lower electronic states, which also tries spin in the main method, and in the others if the gap is narrow. A gap is between the last filled and the first empty level there, a defect's included. The smooth cutoff is centred at 570 eV, or 510 eV in HSE06. The cell's size and c/a are free, and it keeps its hexagonal shape. The cations are in one fixed quasi-random arrangement. Coordinations are Hoppe's effective ones, with their weighted bond lengths. The dopants' and vacancies' sites aren't searched again in the reversed state, so it can differ in energy. Uniform reversal is a climbing elastic band on which the columns of atoms along c are held in step. The atoms are otherwise free. A barrier is its top over the starting state. That top wasn't tested for a second unstable direction, so a lower way may lie beside it. The polarisation is half the charge that a reversal moves along c, by Berry phases. Those phases, and the images' and the reversed state's energies, are at (¼, ¼, ¼). The steepest slope is the field along c at which the band's own path would run downhill throughout. Nothing is relaxed in a field, so it only estimates the intrinsic coercive field. Real films switch by nuclei and moving walls, at lower fields. The free path holds no atoms, and its barrier depends on the cell's size. It was searched with PET-MAD, on which its way between the saddles rests. The other methods have only the saddle that is highest in the main one.", "known_errors": ["The checks against measurements give mean differences, for r²SCAN+rVV10 unless another method is named. Our marks were set beforehand. A value's is in brackets, and changes between compositions or stresses have to be within 50% of their size, with 80% going the right way.", "The polarisation, against the remanent one of AlScN, AlBN, AlYN, AlGdN, GaScN and ZnMgO films: 7% off on 15 values (mark 10%); the changes are 37% off; 6 of 6 go the right way. This met our marks.", "The steepest slope of a uniform reversal's energy against its polarisation, in stress-free cells, against alloy films' coercive fields: 4.0 times as large on 9 values (mark 50%). This missed our marks. In clamped AlScN it's 6 times. Films switch by nuclei and moving walls.", "That slope's relative changes, against those of coercive fields: the changes are 39% off; 12 of 14 go the right way. This met our marks.", "Barriers have no measured values. Other dopants weren't checked, nor the effects of vacancies.", "VASP's r²SCAN+rVV10 differs by 1% on 6 barriers (of 228 meV per formula unit on average).", "In undoped crystals, on 24 barriers (of 409 meV per formula unit on average), the differences from the RPA are 3% for r²SCAN+rVV10, 4% for r²SCAN, 8% for PBEsol, 4% for LDA and 2% for HSE06.", "The free path is searched twice, the second time harder, and the lower sound one is kept. ", "Our DFT code warns that the Berry phases' mesh is coarse, but 2×2×4 k-points changed 7 polarisations by 0.2% at most.", "Another quasi-random arrangement of the dopants changed 12 uniform barriers by 4% on average, and 19 meV per formula unit at most."], "starting_state": {"r²SCAN+rVV10": {"a_A": 3.368, "c_A": 5.0, "c_over_a": 1.485, "mean_u": 0.4057, "least_and_most_buckling_of_a_column_A": [0.23, 0.62], "volume_per_cation_site_A3": 24.56, "by_element": {"Al": {"coordination": 3.9, "bond_A": 1.916, "bader_charge_e": 2.49}, "Sc": {"coordination": 4.1, "bond_A": 2.098, "bader_charge_e": 1.88}, "Y": {"coordination": 4.2, "bond_A": 2.231, "bader_charge_e": 1.97}, "N": {"coordination": 3.7, "bond_A": 1.983, "bader_charge_e": -2.22}}}, "gap_eV": {"r²SCAN+rVV10": 3.39, "HSE06": 4.23}}, "uniform_reversal": {"by the layered hexagonal structure": {"motion": "Each buckled layer flattens, and buckles the other way.", "barrier_meV_per_formula_unit": {"r²SCAN+rVV10": 93.0, "r²SCAN": 101.9, "PBEsol": 59.9, "LDA": 54.9, "HSE06": 90.0}, "polarisation_uC_per_cm2": {"r²SCAN+rVV10": 94.3, "r²SCAN": 95.9, "PBEsol": 91.4, "LDA": 90.5}, "steepest_slope_as_a_field_there_and_back_MV_per_cm": {"r²SCAN+rVV10": [12.5, 12.0], "r²SCAN": [13.2, 12.9], "PBEsol": [8.7, 8.3], "LDA": [8.4, 7.7]}, "reversed_state's_energy_meV_per_formula_unit": {"r²SCAN+rVV10": 8.6, "r²SCAN": 8.3, "PBEsol": 7.3, "LDA": 8.0}, "r²SCAN+rVV10": {"anions'_mean_travel_against_the_cations_A": 0.945, "effective_charge_of_an_anion_over_that_travel_e": -3.06, "images": {"charge_switched_uC_per_cm2": [0.0, 6.2, 14.4, 25.4, 41.3, 64.9, 98.8, 128.0, 148.9, 163.3, 173.9, 182.2, 188.6], "energy_meV_per_formula_unit": [0.0, 4.8, 18.5, 39.4, 64.4, 85.0, 92.0, 86.0, 67.9, 46.3, 26.9, 13.3, 8.6], "largest_force_left_eV_per_A": 0.04}}, "top": {"r²SCAN+rVV10": {"a_A": 3.511, "c_A": 4.427, "c_over_a": 1.261, "mean_u": 0.5042, "least_and_most_buckling_of_a_column_A": [-0.03, 0.0], "volume_per_cation_site_A3": 23.62, "by_element": {"Al": {"coordination": 4.3, "bond_A": 1.983, "bader_charge_e": 2.5}, "Sc": {"coordination": 4.8, "bond_A": 2.132, "bader_charge_e": 1.88}, "Y": {"coordination": 4.9, "bond_A": 2.245, "bader_charge_e": 1.95}, "N": {"coordination": 4.3, "bond_A": 2.051, "bader_charge_e": -2.22}}}, "gap_eV": {"r²SCAN+rVV10": 1.5, "HSE06": 2.26}}}}, "lowest_free_path_found": {"search": "PET-MAD relaxed 10 paths, towards 1 reversed state. The one that was kept, by its r²SCAN+rVV10 top, began as the route by the layered hexagonal structure, taken as a moving front. It has 14 high summits in PET-MAD, of which r²SCAN+rVV10 refined 2.", "barrier_meV_per_formula_unit": {"r²SCAN+rVV10": 52.0, "r²SCAN": 51.6, "PBEsol": 45.5, "LDA": 44.5, "HSE06": 49.7}, "r²SCAN+rVV10": {"barrier_eV_per_cell": 2.5, "barrier_over_the_lowest_uniform_one": 0.56, "columns_at_the_top": {"under a fifth of the way": 8, "on their way": 3, "over four fifths of the way": 13}}, "top": {"r²SCAN+rVV10": {"a_A": 3.407, "c_A": 4.894, "c_over_a": 1.437, "mean_u": 0.5146, "least_and_most_buckling_of_a_column_A": [-0.58, 0.57], "volume_per_cation_site_A3": 24.59, "by_element": {"Al": {"coordination": 3.9, "bond_A": 1.914, "bader_charge_e": 2.49}, "Sc": {"coordination": 4.1, "bond_A": 2.107, "bader_charge_e": 1.88}, "Y": {"coordination": 4.4, "bond_A": 2.25, "bader_charge_e": 1.98}, "N": {"coordination": 3.6, "bond_A": 1.983, "bader_charge_e": -2.22}}}, "gap_eV": {"r²SCAN+rVV10": 2.46, "HSE06": 3.25}}}, "changes": {"from": "AlN with Sc on 33.3% of the cation sites, stress-free", "the barrier to uniform reversal by the layered hexagonal structure, in meV per formula unit": {"r²SCAN+rVV10": 11.2, "r²SCAN": 10.7, "PBEsol": 7.2, "LDA": 8.9, "HSE06": 9.7, "methods_agree_on_the_sign": "yes"}, "the barrier on the lowest free path found, in meV per formula unit": {"r²SCAN+rVV10": -8.0, "r²SCAN": -6.5, "HSE06": -7.2, "methods_agree_on_the_sign": "yes"}, "the polarisation that reverses by the layered hexagonal structure, in μC/cm²": {"r²SCAN+rVV10": -16.2, "r²SCAN": -15.4, "PBEsol": -17.0, "LDA": -18.1, "methods_agree_on_the_sign": "yes"}}, "r²SCAN+rVV10_structure_at_the_top_by_the_layered_hexagonal_structure": {"cell_A": [[10.532, 0.0, 0.0], [0.0, 12.161, 0.0], [0.0, 0.0, 8.854]], "fractional_positions": {"Al": "0.9977 0.0044 0.9763; 0.1648 0.2362 0.9786; 0.9956 0.1554 0.2174; 0.9894 0.0049 0.4744; 0.9931 0.1537 0.7328; 0.1595 0.9273 0.2288; 0.0014 0.4989 0.4713; 0.9957 0.6714 0.7270; 0.1572 0.9241 0.7224; 0.3390 0.1608 0.2213; 0.5016 0.4100 0.2327; 0.5102 0.2443 0.4707; 0.3402 0.5025 0.9797; 0.4995 0.7565 0.9699; 0.5042 0.9215 0.2267; 0.5024 0.7564 0.4804; 0.5061 0.9170 0.7236; 0.8378 0.2364 0.9824; 0.6676 0.1619 0.2296; 0.6665 0.0052 0.4747; 0.8293 0.2329 0.4681; 0.6707 0.1590 0.7219; 0.8298 0.9305 0.2241; 0.6629 0.4996 0.4687; 0.6607 0.6729 0.7254; 0.8320 0.9300 0.7266", "Sc": "0.1762 0.4085 0.2205; 0.0027 0.4962 0.9795; 0.1631 0.7606 0.9703; 0.1634 0.7605 0.4814; 0.3298 0.9937 0.9788; 0.5043 0.2490 0.9828; 0.3396 0.9936 0.4734; 0.3410 0.1586 0.7299; 0.5056 0.4137 0.7159; 0.3384 0.6775 0.2233; 0.3421 0.5065 0.4685; 0.3393 0.6765 0.7267; 0.6655 0.0032 0.9763; 0.8342 0.3996 0.2322; 0.8263 0.7655 0.9697; 0.6545 0.6746 0.2268", "Y": "0.1623 0.2361 0.4718; 0.1703 0.4142 0.7279; 0.9953 0.6719 0.2258; 0.8334 0.4037 0.7191; 0.6669 0.5018 0.9801; 0.8223 0.7611 0.4819", "N": "0.9954 0.9989 0.2257; 0.1670 0.2292 0.2126; 0.9807 0.1561 0.4731; 0.1631 0.4234 0.4691; 0.9971 0.9986 0.7299; 0.1540 0.2277 0.7417; 0.9984 0.1620 0.9834; 0.1817 0.4109 0.9838; 0.0023 0.4908 0.2279; 0.1717 0.7713 0.2273; 0.0007 0.6577 0.4886; 0.1494 0.9333 0.4768; 0.9987 0.5153 0.7260; 0.1539 0.7635 0.7264; 0.9944 0.6702 0.9673; 0.1511 0.9288 0.9785; 0.3356 0.9994 0.2280; 0.5024 0.2456 0.2327; 0.3566 0.1630 0.4749; 0.5109 0.4050 0.4707; 0.3340 0.9840 0.7258; 0.5180 0.2410 0.7251; 0.3300 0.1655 0.9811; 0.4865 0.4163 0.9838; 0.3489 0.4996 0.2272; 0.4981 0.7691 0.2298; 0.3418 0.6822 0.4786; 0.5175 0.9133 0.4781; 0.3460 0.5084 0.7271; 0.5122 0.7615 0.7256; 0.3425 0.6675 0.9760; 0.4998 0.9094 0.9775; 0.6634 0.0031 0.2326; 0.8336 0.2274 0.2308; 0.6660 0.1642 0.4707; 0.8368 0.4069 0.4686; 0.6632 0.0015 0.7228; 0.8332 0.2200 0.7256; 0.6778 0.1704 0.9857; 0.8440 0.3932 0.9827; 0.6596 0.4935 0.2404; 0.8177 0.7742 0.2224; 0.6456 0.6598 0.4794; 0.8290 0.9417 0.4827; 0.6641 0.5151 0.7137; 0.8269 0.7605 0.7329; 0.6533 0.6815 0.9739; 0.8410 0.9342 0.9735"}}, "run_times": ["one route's r²SCAN+rVV10 relaxations and elastic bands in our DFT code, with starts and steps from PET-MAD (96 atoms): 452 s on 8 vCPUs (AMD EPYC).", "a search for paths with PET-MAD, and its r²SCAN+rVV10 saddles in our DFT code, 2 runs (96 atoms): 9,378 to 17,235 s each on 8 vCPUs (Intel Xeon).", "r²SCAN+rVV10 single points in our DFT code, with a search for lower electronic states and Bader charges (96 atoms): 725 s on 8 vCPUs (AMD EPYC).", "the phases, bands and saddle relaxed again in r²SCAN, in our DFT code, with steps from PET-MAD (96 atoms): 838 s on 8 vCPUs (Intel Xeon).", "r²SCAN single points in our DFT code, with a search for lower electronic states (96 atoms): 480 s on 8 vCPUs (AMD EPYC 9755).", "the phases, bands and saddle relaxed again in PBEsol, in our DFT code, with steps from PET-MAD (96 atoms): 636 s on 8 vCPUs (Intel Xeon).", "PBEsol single points in our DFT code, with a search for lower electronic states (96 atoms): 165 s on 8 vCPUs (Intel Xeon).", "the phases, bands and saddle relaxed again in LDA, in our DFT code, with steps from PET-MAD (96 atoms): 643 s on 8 vCPUs (Intel Xeon).", "LDA single points in our DFT code, with a search for lower electronic states (96 atoms): 221 s on 8 vCPUs (AMD EPYC 9755).", "HSE06 single points in our DFT code, with a search for lower electronic states (96 atoms): 3,265 s on 16 vCPUs (Intel Xeon).", "r²SCAN+rVV10 single points in our DFT code, with a search for lower electronic states and Berry phases (96 atoms): 1,226 s on 8 vCPUs (Intel Xeon).", "r²SCAN single points in our DFT code, with a search for lower electronic states and Berry phases (96 atoms): 1,018 s on 8 vCPUs (Intel Xeon).", "PBEsol single points in our DFT code, with a search for lower electronic states and Berry phases (96 atoms): 861 s on 8 vCPUs (Intel Xeon).", "LDA single points in our DFT code, with a search for lower electronic states and Berry phases (96 atoms): 733 s on 8 vCPUs (Intel Xeon)."]}